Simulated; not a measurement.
{"formula": "Ga2O3", "space_group": "Pbcn", "property": "electronic permittivity and Born charges", "method": {"name": "HSE06 perturbation theory, with the ions held, on the structure from r²SCAN", "program": "dft", "known_error": "In our tests of HSE06 on 19 crystals without moments, the electronic permittivity was typically 2% from the measured one, and at worst 35% too low."}, "notes": ["Those differ slightly, which adds to the error of any difference between the runs, and can by itself fail a check.", "The indices and the reflectance, at normal incidence, hold well below the gap and above the vibrations, and the polarisability is by Clausius and Mossotti's relation. A single permittivity is a mean over directions, and the single index and the reflectance follow from the mean electronic permittivity. The principal indices are listed lowest first, and the birefringence is their spread.", "Tensors have x along a and y in the plane of a and b, and a Born tensor is that of the atom at its site's listed position, with a row for each direction of the field. An element's sites are numbered in the structure's order.", "The structure's stability wasn't tested in HSE06.", "The remaining notes are on the crystal's structure and ground state.", "The gap in r²SCAN is typically 20 to 30% too narrow, by our tests."], "caution": "Some of these results are doubtful; see the notes after them.", "values": {"electronic_permittivity": 4.02, "refractive_index": 2.01, "principal_refractive_indices": [2.0, 2.008, 2.01], "birefringence": 0.011, "reflectance_below_the_gap": 0.112, "electronic_polarisability_Å3_per_formula_unit": 5.62, "electronic_permittivity_tensor": [[4.0, 0, 0], [0, 4.04, 0], [0, 0, 4.03]], "born_charges_e": [{"site": "Ga", "mean": 3.34, "tensor": [[3.34, 0.02, -0.16], [0.07, 3.35, 0.16], [-0.16, 0.07, 3.33]]}, {"site": "O1", "mean": -2.2, "tensor": [[-1.85, 0, -0.09], [0, -2.32, 0], [-0.1, 0, -2.42]]}, {"site": "O2", "mean": -2.24, "tensor": [[-2.42, 0.07, -0.22], [0.04, -2.19, -0.19], [-0.07, -0.3, -2.12]]}]}, "measured": ["Measured on Ga2O3 (β, C2/m): electronic permittivity 3.57.", "Measured on Ga2O3 (C2/m): electronic permittivity 3.72 (square of refractive index).", "Measured on Ga2O3 (β, C2/m): refractive index 1.89.", "Measured on Ga2O3 (C2/m): refractive index 1.88 (single crystal, at 980 nm, higher of two values).", "Measured on Ga2O3 (β, C2/m): refractive index 1.95 (at 800 nm, approximate, anisotropy very small)."], "structure": {"cell": {"a": 7.351, "b": 4.996, "c": 5.11}, "sites": [["Ga", "8d", 0.1138, 0.2473, 0.0286], ["O", "4c", 0, 0.9525, 0.25], ["O", "8d", 0.1538, 0.3925, 0.3971]], "relaxed_in": "r²SCAN", "starting_structure": "a calculated one from the Materials Cloud three-dimensional crystals database, as copied in the data set Massive Atomic Diversity"}, "ground_state": {"method": "r²SCAN", "program": "dft", "energy_above_hull_meV_per_atom": 77, "magnetic_order": "none"}, "notes_on_the_results": {"notes": ["The field's k-mesh was a little too coarse. So HSE06's response is corrected by two thirds of the change that r²SCAN shows from that mesh to a converged one, since HSE06's electronic permittivity changed by about that share in our tests. Uncorrected, the mean electronic permittivity is 4.00.", "The remaining notes are on the crystal's structure and ground state.", "The crystal lies 77 meV per atom above another structure of this formula, a measured one (COD 2004987) in space group C2/m."]}, "run_times": {"this_property": ["HSE06 single point (20 atoms, 18 k-points): 11 s on 16 vCPUs (AMD EPYC).", "HSE06 DFPT permittivity and Born charges with their ground state (20 atoms, 18 k-points): 4.5 min on 16 vCPUs (AMD EPYC).", "r²SCAN DFPT permittivity and Born charges with their ground state (20 atoms, 18 k-points): 2.6 min on 4 vCPUs (Intel Xeon).", "r²SCAN DFPT permittivity and Born charges with their ground state (20 atoms, 75 k-points, 75-point k-mesh for the density and further k-points of its own for the field's response): 19 s on 16 vCPUs (AMD EPYC).", "Together these used 91 vCPU-minutes."]}}